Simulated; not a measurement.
{"formula": "Ca2Mg2GeSi", "space_group": "P4mm", "property": "point defect", "of": {"defect": "Ni on Mg's site"}, "method": {"name": "r²SCAN supercell at one k-point, searched from several starting structures in PBEsol, corrected for its size, and set against HSE06's band edges", "program": "VASP 6.6.1, with our DFT code for the band edges and the permittivity, and pydefect 0.10.1 for the correction", "known_error": "Twenty-nine levels of Ti to Cu, nearly all in tetrahedral semiconductors, were 0.2 eV from measured ones on average, but both in gaps of over 3.5 eV were 0.8 too high; formation energies were 0.5 eV off for Schottky and Frenkel pairs, nearly all in halides, and a like calculation of neutral oxygen vacancies was 0.8 eV off."}, "notes": ["Charges from +4 to −2 were calculated, in a supercell of 48 atoms whose images lie 11.4 Å apart. There, at one mean-value k-point, away from Γ, VASP relaxed 32 defect structures with PBEsol, and then, with r²SCAN, the best at each charge that the defect held. A relaxation stops, often at its first step in the second functional, once it is predicted to gain under 4 meV more in the first or 8 meV in the second, and that gain is counted. One that runs out of steps may have up to 50 meV left. The size correction (after Kumagai and Oba) uses a static permittivity of 23 to 27 by axis, from our DFT code's perturbation theory with r²SCAN. That functional gives this crystal a direct gap of only 0.32 eV, so the permittivity is a rough one, from a coarse k-mesh that avoids the points of high symmetry."], "caution": "Some of these results are doubtful; see the notes after them.", "structure": {"cell": {"a": 4.391, "c": 7.295}, "sites": [["Ca", "1a", 0, 0, 0], ["Ca", "1b", 0.5, 0.5, 0.3086], ["Mg", "2c", 0.5, 0, 0.6554], ["Ge", "1a", 0, 0, 0.4214], ["Si", "1b", 0.5, 0.5, 0.8853]], "relaxed_in": "r²SCAN", "starting_structure": "a calculated one from the Open Quantum Materials Database"}, "values": {"host_band_gap_eV": 0.5, "stable_charges": [0, -1, -2], "transition_levels": [{"charges": "0/-1", "above_valence_band_eV": 0.07, "below_conduction_band_eV": 0.43}, {"charges": "-1/-2", "above_valence_band_eV": 0.36, "below_conduction_band_eV": 0.14}], "formation_energy_with_fermi_level_at_valence_band_top_eV": {"+2": 2.37, "+1": 1.76, "0": 1.53, "-1": 1.6, "-2": 1.96}, "formation_energy_with_fermi_level_in_mid_gap_eV": 1.35, "growth_for_these_energies": {"favours_the_defect": "most", "chemical_potentials_from_elements_at_0_K_eV": {"Ni": -0.47, "Mg": -0.17}, "in_equilibrium_with": ["the phases into which the crystal would decompose, in its place", "solid CaMgGe from the Materials Project", "solid CaMgSi from the Materials Project", "solid Ca₂Ge from the Materials Project", "solid CaNi₂Si₂ from the Materials Project", "solid Mg₆Ni₁₆Si₇ from the Materials Project"]}, "unpaired_electrons": {"0": 2, "-1": 1, "-2": 0}}, "ground_state": {"method": "r²SCAN", "program": "our DFT code", "energy_above_hull_meV_per_atom": 24, "magnetic_order": "none"}, "notes_on_the_results": {"notes": ["Aligned by the mean electrostatic potential, HSE06's valence-band top lies 0.16 eV below r²SCAN's, and its conduction-band bottom 0.06 eV above r²SCAN's, whose gap is 0.28 eV with the supercell's settings. Unless it is said below, a deep level stays put while those edges move, so its depth changes by that edge's shift.", "No positive state was found to be stable in the gap (though the crossing (+1/0) lies only 0.22 eV inside the valence band).", "At a charge of 0, with two unpaired electrons and 68% of the atoms' spin on one Ni, it has 2 Si at 2.54 Å, 2 Ge at 2.74 Å, 4 Mg at 3.02 Å and 4 Ca at 3.23 to 3.38 Å, where Mg had 2 Si at 2.76 Å, 2 Ge at 2.78 Å, 4 Mg at 3.10 Å and 4 Ca at 3.34 Å. At a charge of −1, with one unpaired electron and 83% of the atoms' spin on one Ni, it has 2 Si at 2.58 Å, 2 Ge at 2.81 to 2.84 Å, 4 Mg at 2.98 to 3.01 Å and 4 Ca at 3.14 to 3.39 Å, where Mg had 2 Si at 2.76 Å, 2 Ge at 2.78 Å, 4 Mg at 3.10 Å and 4 Ca at 3.34 Å. At a charge of −2, it has 2 Si at 2.51 to 2.57 Å, 4 Mg at 2.91 to 3.00 Å, 2 Ge at 2.92 to 2.97 Å and 4 Ca at 3.06 to 3.43 Å, where Mg had 2 Si at 2.76 Å, 2 Ge at 2.78 Å, 4 Mg at 3.10 Å and 4 Ca at 3.34 Å.", "These energies put the crystal 24 meV per atom above its competing phases of other formulas, which is within the functional's error, so it is taken as level with them, which narrows the chemical potentials' range or fixes them.", "Where Ni has a partly filled d or f shell, its levels are less sure, since r²SCAN misplaces such a shell. That near the conduction-band bottom, and at so high a charge, (−1/−2) may not lie in the gap at all, given the error of the correction for the cell's size.", "These numbers aren't settled, and are only for information. With the Fermi level at the valence-band top, the formation energy came out at 4.45 eV at a charge of +4 and 3.31 eV at +3.", "At a charge of +2, where it isn't stable, the last carriers may be the band's own, which only so small a cell holds near the defect. An electron that might trap itself beside it wasn't sought. Only the nearest neighbours are listed, so longer bonds may be left out.", "The remaining notes are on the crystal's structure and ground state.", "In r²SCAN, a gap as narrow as this crystal's is often half the real one, or less."]}, "run_times": {"this_property": ["Our DFT code, r²SCAN single point (6 atoms, 64 k-points): 7 s on 4 vCPUs (Intel Xeon).", "Our DFT code, HSE06 single point with band energies, 6 runs (6 atoms, 108 k-points): from 31 s (bands at 4 k-points) to 97 s (bands at 6 k-points) on 16 vCPUs, summing to 6.1 min.", "Our DFT code, r²SCAN single point with band energies (6 atoms, 128 k-points, bands at 4 k-points): 9 s on 4 vCPUs (Intel Xeon).", "Our DFT code, r²SCAN DFPT permittivity and Born charges with their ground state (6 atoms, 75 k-points): 3.2 min on 4 vCPUs (Intel Xeon).", "Our DFT code, r²SCAN DFPT Γ-point phonons with their ground state (6 atoms, 75 k-points): 10 min on 4 vCPUs (Intel Xeon).", "pydefect, finite-size charge corrections, 39 runs: 1 to 2 s each on 4 vCPUs, summing to 77 s.", "Its runs, timed or not, include those on the perfect crystal, and any on an element, but not those behind its hull of competing phases."]}}